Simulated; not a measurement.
{"formula": "MgMn5O8", "space_group": "I-4m2", "property": "orbital make-up of the electronic states", "method": {"name": "r²SCAN+U (U = 1.7 eV on Mn), with Löwdin's projections of the states", "program": "our DFT code", "known_error": "In our tests on eleven compounds of Cr to Ni, VASP's U, which acts on other orbitals than our DFT code's, gave the d states 1 to 9 points more of the valence edge, in one made the lowest empty state another band's, and moved the d states' centre up by up to 0.4 eV and the anion's p down by up to 0.6 in the five where those were compared, while another choice of orbitals often changes a share by 10 to 60% of itself."}, "notes": ["Our DFT code projects the states on free atoms' orbitals, made orthogonal by Löwdin's method, and our own script averages over energy, so counts and shares are approximate.", "A shell's centre is the mean energy of the middle 80% of its filled states, over all its element's atoms, and its marks are the means around their 10% and 90% points. Its count includes its share of the bonds, so a formally empty shell has one too.", "What a shell has below the lowest energy that is counted, as in the 2s bands of N, O and F, is left out, so its count can be short.", "Energies are from the valence-band top, and states are counted down to −12 eV. A shell may have gaps between its marks, so its centre is a mean and needn't be a level. Weight in a distant band can pull a mark far out, and the centre too.", "The U lowers the filled states of the shell that it acts on and raises the empty ones, so these figures depend on its size.", "The shares of the highest filled and the lowest empty state are means over any states that are degenerate with them. Those within 0.3 eV can differ, since a flatter band nearby can outweigh that state.", "The rest of the states lies in shells that aren't named, such as most elements' outer s, or in no orbital, as between the atoms. Most metals' empty p shells aren't projected on, so their neighbours' counts and shares take in part of that weight.", "The remaining notes are on the crystal's structure and ground state.", "In our tests on oxides, the gap in r²SCAN with a U missed measured ones by 0.5 eV on average, and was about as often too wide as too narrow.", "r²SCAN+U can choose the wrong magnetic order, or give one to a crystal that really has none."], "caution": "The crystal's structure or ground state is in some doubt; see the notes after the results.", "structure": {"cell": {"a": 5.754, "c": 9.415}, "sites": [["Mg", "2a", 0, 0, 0], ["Mn", "2c", 0, 0.5, 0.25], ["Mn", "8i", 0.2512, 0, 0.3757], ["O", "8i", 0.2221, 0, 0.6172], ["O", "8i", 0.2741, 0, 0.129]], "relaxed_in": "r²SCAN+U (U = 1.7 eV on Mn)", "starting_structure": "a calculated one from the Materials Project"}, "values": {"filled_shells": {"Mn 3d": {"electrons_per_atom": 5.0, "centre_eV": -3.52, "lower_mark_eV": -5.9, "upper_mark_eV": -0.9}, "O 2p": {"electrons_per_atom": 5.2, "centre_eV": -3.79, "lower_mark_eV": -5.9, "upper_mark_eV": -1.5}}, "shares_within_0.3_eV_of_the_valence_band_top_percent": {"O 2p": 51, "Mn 3d": 46, "the rest": 3}, "shares_within_0.3_eV_of_the_conduction_band_bottom_percent": {"Mn 3d": 57, "O 2p": 33, "the rest": 10}, "shares_of_the_highest_filled_state_percent": {"O 2p": 55, "Mn 3d": 42, "the rest": 3}, "shares_of_the_lowest_empty_state_percent": {"Mn 3d": 55, "O 2p": 31, "the rest": 14}, "other_spins_edge_below_the_valence_band_top_eV": 0.24, "other_spins_edge_above_the_conduction_band_bottom_eV": 0.02, "top_and_bottom_have_opposite_spins": false}, "ground_state": {"method": "r²SCAN+U", "program": "our DFT code", "energy_above_hull_meV_per_atom": 2, "magnetic_order": "ferrimagnetic", "kind_of_order_is_decided_in_this_method": false}, "notes_on_the_results": {"notes": ["The remaining notes are on the crystal's structure and ground state.", "The magnetic order is undecided, since most of the net moment is that of Mn spins, alone or in chains or layers, on which the other spins' couplings largely cancel, and no order was obtained that differs only in that these alternate.", "In its magnetic order, a distortion strains the crystal by up to 0.4% and shifts atoms by up to 0.01 Å, which is averaged out in the structure that is given.", "The electrons with a U may settle in several states, and this is the lowest that a search found in this cell."]}, "run_times": {"this_property": ["Our DFT code, r²SCAN+U single point with density of states (14 atoms, 6×6×6 k-mesh, 12×12×12 k-mesh for the density of states, spin-polarised): 2.6 min on 16 vCPUs (AMD EPYC)."]}}